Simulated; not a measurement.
{"formula": "Y4GeSeS2", "space_group": "P2/m", "property": "orbital make-up of the electronic states", "method": {"name": "r²SCAN, with Löwdin's projections of the states", "program": "our DFT code", "known_error": "In our tests on 61 crystals, our DFT code and VASP agreed within 0.05 eV on a centre and 1 point on a share nine times in ten, but another choice of orbitals often changes a share by 10 to 60% of itself, and typically moves a centre by 0.1 eV, or by 0.3 for an early metal's d and 0.7 for a metal's p."}, "notes": ["Our DFT code projects the states on free atoms' orbitals, made orthogonal by Löwdin's method, and our own script averages over energy, so counts and shares are approximate.", "A shell's centre is the mean energy of the middle 80% of its filled states, over all its element's atoms, and its marks are the means around their 10% and 90% points. Its count includes its share of the bonds, so a formally empty shell has one too.", "Energies are from the Fermi level, and states are counted down to −17 eV. A shell may have gaps between its marks, so its centre is a mean and needn't be a level. Weight in a distant band can pull a mark far out, and the centre too.", "Densities of states are of both spins, and are converged to about 5%, except beside narrow peaks and in dips. Those at the Fermi level are averaged over about 0.1 eV, so beside a steep edge they take in its tail.", "The rest of the states lies in shells that aren't named, such as most elements' outer s, or in no orbital, as between the atoms. Most metals' empty p shells aren't projected on, so their neighbours' counts and shares take in part of that weight.", "The d shell of Y is wide enough to take in part of the neighbours' states, so its weight in the filled states and at the Fermi level can be too high.", "These states are calculated without spin–orbit coupling, which would split Se 4p."], "structure": {"cell": {"a": 6.936, "b": 4.022, "c": 7, "beta": 109.43}, "sites": [["Y", "2m", 0.2581, 0, 0.763], ["Y", "2n", 0.2506, 0.5, 0.2429], ["Ge", "1a", 0, 0, 0], ["Se", "1f", 0, 0.5, 0.5], ["S", "1e", 0.5, 0.5, 0], ["S", "1g", 0.5, 0, 0.5]], "relaxed_in": "r²SCAN", "starting_structure": "a calculated one from the Alexandria database"}, "values": {"filled_shells": {"Y 4d": {"electrons_per_atom": 2.1, "centre_eV": null, "lower_mark_eV": null, "upper_mark_eV": -0.5}, "Ge 4s": {"electrons_per_atom": 1.3, "centre_eV": -8.63, "lower_mark_eV": -8.9, "upper_mark_eV": -7.3}, "Ge 4p": {"electrons_per_atom": 3.3, "centre_eV": -2.1, "lower_mark_eV": -3.5, "upper_mark_eV": -1.3}, "Se 4p": {"electrons_per_atom": 4.6, "centre_eV": -4.88, "lower_mark_eV": -6.0, "upper_mark_eV": -4.0}, "S 3p": {"electrons_per_atom": 4.7, "centre_eV": -5.28, "lower_mark_eV": -6.2, "upper_mark_eV": -4.3}}, "states_at_the_fermi_level_per_eV_per_atom": 0.31, "mean_states_per_eV_per_atom_in_ranges_from_the_fermi_level": {"−1.5 to 0 eV": 0.21, "−0.3 to 0 eV": 0.31, "0 to 0.3 eV": 0.31, "0 to 1.5 eV": 0.49}, "shares_at_the_fermi_level_percent": {"Y 4d": 81, "Ge 4p": 5, "S 3p": 5, "Se 4p": 3, "the rest": 7}, "states_at_the_fermi_level_per_eV_per_atom_of_its_element": {"Y 4d": 0.51, "Ge 4s": 0.003, "Ge 4p": 0.13, "Se 4p": 0.072, "S 3p": 0.058}}, "ground_state": {"method": "r²SCAN", "program": "our DFT code", "energy_above_hull_meV_per_atom": 19, "magnetic_order": "none"}, "notes_on_the_results": {"notes": ["Part of Y 4d lies far down, among the s bands, which pull its lower mark down to −10.0 eV, and can pull its centre too, which comes out at −3.64 eV, so neither is given as a value.", "Within 1.5 eV of the Fermi level the density of states, per eV and atom and averaged over about 0.1 eV, is highest (0.77) at the upper end of that range. Within 1.5 eV of the Fermi level it is lowest (0.10) at −1.00 eV."]}, "run_times": {"this_property": ["Our DFT code, r²SCAN single point with density of states (8 atoms, 324 k-points, 1,600-point k-mesh for the density of states): 34 s on 16 vCPUs (AMD EPYC)."]}}